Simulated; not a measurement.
{"formula": "BaSr2Ni", "space_group": "Cmcm", "property": "one free layer's structure and bands, and the energy to peel it off the crystal", "method": {"name": "r²SCAN+rVV10", "program": "dft", "known_error": "Layers with moments or a Hubbard U are all but untested against measurement, and in our tests of r²SCAN+rVV10 on others its exfoliation energies lay within the wide scatter of measurements for three crystals and 35% under the one measurement for a fourth, and of gapless layers only graphene has been compared, whose work function it put 0.3 eV too low."}, "notes": ["The layer's values leave out spin–orbit coupling.", "r²SCAN can give a metal moments that the real one lacks, so the layer's may be false, and so may the bands that it has with them.", "The layer was relaxed with about 14 Å of vacuum between its images, keeping its symmetry, and wasn't tested for distortions or unstable vibrations. Its cell is converged to about 0.3% by its stress, with any steps made between relaxations in fixed cells.", "The space group and the ground state are the bulk crystal's, as are the sizes of the errors in the later notes, though their warnings about the method hold for the layer too."], "caution": "Some of these results are doubtful; see the notes after them.", "structure": {"free_layer": {"layer_group_in_its_standard_setting": "pmmn", "cell": {"a": 4.13, "b": 10.91, "gamma": 90.0}, "columns": ["element", "x", "y", "height_Å"], "atoms": [["Ba", 0.75, 0.25, -2.194], ["Ba", 0.25, 0.75, 2.194], ["Sr", 0.25, 0.5798, -1.39], ["Sr", 0.25, 0.9202, -1.39], ["Sr", 0.75, 0.0798, 1.39], ["Sr", 0.75, 0.4202, 1.39], ["Ni", 0.25, 0.25, -0.074], ["Ni", 0.75, 0.75, 0.074]], "relaxed_in": "r²SCAN+rVV10"}, "bulk_crystal": {"cell": {"a": 4.179, "b": 14.273, "c": 10.612}, "sites": [["Ba", "4c", 0, 0.0958, 0.25], ["Sr", "8f", 0, 0.3509, 0.076], ["Ni", "4c", 0, 0.7435, 0.25]], "relaxed_in": "r²SCAN+rVV10", "starting_structure": "a calculated one from the Alexandria database"}}, "values": {"exfoliation_energy_meV_per_Å2": 46.6, "exfoliation_energy_meV_per_atom": 258, "layer_band_gap_eV": 0.0, "layer_states_at_fermi_level_per_eV_per_atom": 0.58, "layer_work_function_eV": 2.65, "layer_magnetic_order": "ferromagnetic", "layer_net_moment_μB_per_formula_unit": 0.48, "layer_thickness_between_outermost_nuclei_Å": 4.39, "layer_strain_when_freed_percent": {"least": -1.2, "greatest": 2.8}, "layer_spacing_in_the_crystal_Å": 7.14, "shortest_contact_between_layers_Å": 4.47}, "ground_state": {"method": "r²SCAN+rVV10", "program": "dft", "energy_above_hull_meV_per_atom": 115, "magnetic_order": "none"}, "notes_on_the_results": {"notes": ["Those differ slightly, which adds to the error of any difference between the runs, and can by itself fail a check.", "Unlike the crystal, the free layer has moments, from a start with parallel spins, which alone was tried.", "The shortest contact between the crystal's layers is Ba–Sr, which may be partly a chemical bond, unlike those in the van der Waals crystals of our tests."]}, "run_times": {"this_property": ["r²SCAN+rVV10 single point, 5 runs (8 atoms, 780 k-points): 22 to 56 s each on 16 vCPUs, summing to 3.3 min.", "r²SCAN+rVV10 single point (8 atoms, 78 k-points, cell with vacuum): 1.7 min on 4 vCPUs (Intel Xeon).", "r²SCAN+rVV10 single point, 4 runs (8 atoms, spin-polarised, cell with vacuum): from 80 s (78 k-points) to 7.2 min (70 k-points) on 16 vCPUs, summing to 12 min.", "r²SCAN+rVV10 relaxation in a fixed cell, 10 runs (8 atoms, 78 k-points, spin-polarised, cell with vacuum): from 1.8 min (3 steps) to 9.6 min (4 steps) on 16 vCPUs, summing to 45 min.", "r²SCAN+rVV10 single point with band energies, 4 runs (8 atoms, 70 k-points, bands at 90 k-points, spin-polarised, cell with vacuum): 3.1 to 6.6 min each on 16 vCPUs, summing to 19 min.", "Together these used 21 vCPU-hours."]}}